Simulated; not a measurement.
{"formula": "NiAl2O4", "space_group": "Cm", "property": "effective masses", "method": {"name": "r²SCAN+U without spin–orbit coupling or phonons, as the bare bands' conductivity masses, averaged over each edge's carriers at 300 K", "program": "The DFT code and BoltzTraP2 26.3.1"}, "notes": ["A carrier's mass is the harmonic mean over directions.", "The distance to the next band is the least at one k-point, among the states within 0.1 eV of the edge.", "The moments are held in their order, which a real crystal may have lost at 300 K. Another order, even of nearly the same energy, can halve or double a heavy mass.", "Values are capped at 50 mₑ. A heavier mass is only rough, and the interpolation's noise can make it far too light.", "These masses can depend strongly on the U, and with the same U two codes differed by a quarter in one of our tests. Real carriers in such a crystal may hop as small polarons, which are left out.", "The remaining notes are on the crystal's structure and ground state.", "In our tests on oxides of divalent Mn or Ni, the gap in r²SCAN with a U was mostly too narrow, by up to 1.8 eV.", "r²SCAN+U can choose the wrong magnetic order, or give one to a crystal that really has none."], "caution": "Some of these results are doubtful; see the notes after them.", "structure": {"cell": {"a": 9.906, "b": 5.709, "c": 18.808, "beta": 100.23}, "sites": [["Ni", "2a", 0, 0, 0], ["Ni", "2a", 0.0315, 0, 0.5958], ["Ni", "2a", 0.1212, 0, 0.875], ["Ni", "2a", 0.244, 0, 0.7508], ["Ni", "2a", 0.2861, 0, 0.3407], ["Ni", "2a", 0.4993, 0, 0.4992], ["Ni", "2a", 0.7543, 0, 0.2489], ["Ni", "2a", 0.8789, 0, 0.1252], ["Al", "2a", 0.2293, 0, 0.1585], ["Al", "2a", 0.3731, 0, 0.6221], ["Al", "2a", 0.4717, 0, 0.9083], ["Al", "2a", 0.5278, 0, 0.0907], ["Al", "2a", 0.6295, 0, 0.3719], ["Al", "2a", 0.721, 0, 0.6543], ["Al", "2a", 0.771, 0, 0.8438], ["Al", "2a", 0.9787, 0, 0.4047], ["Al", "4b", 0.0069, 0.2518, 0.2491], ["Al", "4b", 0.2499, 0.2502, 0.0004], ["Al", "4b", 0.2534, 0.2458, 0.4991], ["Al", "4b", 0.495, 0.2519, 0.7513], ["O", "2a", 0.0487, 0, 0.7005], ["O", "2a", 0.0688, 0, 0.1929], ["O", "2a", 0.1957, 0, 0.0594], ["O", "2a", 0.2032, 0, 0.5576], ["O", "2a", 0.3064, 0, 0.445], ["O", "2a", 0.3096, 0, 0.9415], ["O", "2a", 0.4404, 0, 0.8088], ["O", "2a", 0.4628, 0, 0.3071], ["O", "2a", 0.5513, 0, 0.6875], ["O", "2a", 0.5606, 0, 0.1871], ["O", "2a", 0.6899, 0, 0.0572], ["O", "2a", 0.696, 0, 0.5569], ["O", "2a", 0.804, 0, 0.9412], ["O", "2a", 0.8102, 0, 0.4383], ["O", "2a", 0.9289, 0, 0.8085], ["O", "2a", 0.9503, 0, 0.3077], ["O", "4b", 0.0731, 0.2528, 0.9411], ["O", "4b", 0.0775, 0.2598, 0.436], ["O", "4b", 0.1752, 0.2708, 0.3107], ["O", "4b", 0.1713, 0.255, 0.809], ["O", "4b", 0.3196, 0.2393, 0.6862], ["O", "4b", 0.3302, 0.2464, 0.1914], ["O", "4b", 0.4212, 0.2314, 0.5618], ["O", "4b", 0.4263, 0.2475, 0.0576]], "relaxed_in": "r²SCAN+U (U = 2.4 eV on Ni)", "starting_structure": "a calculated one from the Materials Project"}, "values": {"electron_mass_mₑ": 20, "electron_masses_by_direction_mₑ": {"along b": 6.9, "along a": "over 50", "normal to the ab plane": "over 50"}, "electron_density_of_states_mass_mₑ": 7.1, "effective_density_of_conduction_states_at_300_K_per_cm3": 4.8e+20, "distance_to_the_next_conduction_band_of_its_spin_eV": 0.06, "hole_mass_mₑ": 34, "hole_masses_by_direction_mₑ": {"along b": 16, "along a": 43, "normal to the ab plane": "over 50"}, "hole_density_of_states_mass_mₑ": 11, "effective_density_of_valence_states_at_300_K_per_cm3": 9.2e+20, "distance_to_the_next_valence_band_of_its_spin_eV": 0.08}, "ground_state": {"method": "r²SCAN+U", "program": "dft", "energy_above_hull_meV_per_atom": 36, "magnetic_order": "antiferromagnetic"}, "notes_on_the_results": {"notes": ["Electrons: 6.88 mₑ along b, 130 along a and over 100000 normal to the ab plane, with a harmonic mean of 19.6. Their density-of-states mass, with all bands and valleys, is 7.15 mₑ. At the edge's own wavevector, the next band of its spin lies 0.13 eV higher. Among the states within 0.1 eV of the edge, that vertical distance falls to about 0.06 eV.", "Holes: 15.5 mₑ along b, 42.9 along a and 78000 normal to the ab plane, with a harmonic mean of 34.1. Their density-of-states mass, with all bands and valleys, is 11.0 mₑ. At the edge's own wavevector, the next band of its spin lies 0.26 eV lower. Among the states within 0.1 eV of the edge, that vertical distance falls to about 0.08 eV.", "The magnetic cell is twice as large as the crystal's primitive cell. That folds the bands, so the next band can be the same one, brought from another wavevector.", "The remaining notes are on the crystal's structure and ground state.", "The crystal lies 36 meV per atom above another structure of this formula, one from OQMD in space group P4_122."], "on_the_method": {"known_error": "We have no test on magnets or on bands as narrow as its electrons' and holes', whose masses depend strongly on the functional and the U, and whose real carriers often hop as small polarons."}}, "run_times": {"this_property": ["r²SCAN+U single point with band energies, 9 runs (112 atoms, 49 k-points, spin-polarised): from 3.4 min (bands at 2 k-points) to 14 min (bands at 104 k-points) on 16 vCPUs (AMD EPYC), summing to 93 min.", "BoltzTraP2, band interpolation and Boltzmann transport (112 atoms, 18 bands, 83 irreducible k-points): 4 s on 4 vCPUs (AMD EPYC).", "Together these used 25 vCPU-hours."]}}